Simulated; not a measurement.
{"conductor": "ZrSi2 (C49)", "space_group": "Cmcm (63)", "shape": "a free-standing wire along [001]", "atoms_in_the_bare_cut's_repeat": "ZrSi2", "nominal_diameter_nm_at_r²SCAN's_lattice": 0.42, "series": ["The wires of ZrSi2 (C49) along [001]"], "about": "The ballistic conductance counts the channels that are open along the current, with the atoms at rest. It's the most that this perfect periodic structure could pass, with ideal contacts, and isn't a resistivity: a real line conducts far less once it's longer than a mean free path, and roughness can scatter its surface's states most.", "method": "Plane-wave PAW DFT in VASP, in r²SCAN, PBEsol and RPBE, at 450 eV, with the datasets Si and Zr_sv, about 11 Å of vacuum and no dipole correction. The structure is r²SCAN's, and in PBEsol and RPBE it's scaled evenly to that method's own bulk volume, without being relaxed again. The self-consistent run, which gives the work function, has a Gaussian smearing of 0.06 eV, and k-points that span 60 Å or more. In its fixed potential we took the bands and their slopes at 90 k-points in r²SCAN, on a mesh that is 9 times as fine near the Fermi level. Our own script then continued each level linearly across its cell of that mesh, found the chemical potential at 300 K, and averaged the number of open channels over the electrons' energies. The bulk's values are calculated likewise, along the same direction. The nominal diameter and cross-section are those of a cylinder that holds the conductor's atoms at the bulk's mean volume for an atom. The excess energy is at 0 K, over as much of the bulk crystal as its atoms make. 1 fΩ m² is 10⁻¹⁵ Ω m², and one quantum is 77.5 µS.", "structure_found_by": "Of the round cuts of about this diameter through the crystal, we took the one that breaks the fewest bonds for its girth and keeps near the formula, by a count of bonds and not by DFT. It keeps r²SCAN's bulk lattice along its axis, in the shortest repeat. PBEsol relaxed all its atoms, both as cut and from a shaken start with no symmetry. The shaken one ended no lower, to within 4 meV, so r²SCAN then relaxed the other. Longer repeats and other packings weren't searched, so it needn't be the lowest form, and a real wire might reconstruct or break up. r²SCAN's relaxation has 0.1 eV of smearing, and k-points that span 80 Å or more. With those it also tried a start with parallel moments. The cell is 0.133 eV lower with moments, so it was relaxed again with them. r²SCAN's final run at that structure had a largest moment of 0.32 μB and a conductance along [001] of 0.901 per fΩ m². It started from the relaxation's moments on the atoms, which needn't restart the relaxation's state. Another start ended 119 meV lower, with a largest moment of 0.81 μB and a conductance along [001] of 0.801 per fΩ m². We then relaxed it once more, from that other start, with the final run's settings, and with each stage taking the last one's density. It then lay 120 meV below the first of those two states. The results are all at this last structure, where the other methods start from its moments, and take a start from larger ones only if it ends over 3 meV lower. Another magnetic order may be lower still.", "tests": "Our sums gave free electrons' exact conductance within 1% in one, two and three dimensions, but they can miscount at a node or a small gap, usually upwards, unless the mesh there is very fine. Several metals' bulk conductances are within about 1% of those that a second code, our DFT code, gave by another method, and CoSi's and CuAl2's within 3%. A finer mesh moved most tested bulks' by at most about 1%. In six wires, of Cu, Ru, Mo, NiAl, CoSi and NbAs, a cutoff of 600 eV, 5 Å more vacuum or denser k-points in the self-consistent run moved r²SCAN's conductance by at most 1.3%, its excess energy by 0.2% and its work function by 0.09 eV (2%). Two other settings matter more. ", "lab_check": "The conductance hasn't been checked against measurements. The work functions missed our check, on 24 clean faces of ten elements, in films of 1.5 nm or more, against Derry, Kern and Worth's recommended values (as arXiv:1902.07811 quotes them). On average r²SCAN's were 0.28 eV (5.9%) off, PBEsol's 0.20 eV (4.2%) and RPBE's 0.41 eV (8.7%), mostly too low, where our mark was 5%. Their changes between faces were 38 to 43% off, against a mark of 35%, though about 89% had the right sign.", "doubts": ["Some of these results are doubtful; see the notes after them."], "results": {"r²SCAN": {"ballistic_conductance_along": {"[001]": {"in_quanta_of_2e2_over_h": 1.42, "per_area_of_the_cross_section_per_fOhm_m2": 0.802, "the_bulk's_per_fOhm_m2": 0.374, "over_the_bulk's": 2.14, "quanta_with_the_chemical_potential_shifted_by_eV": {"-0.2": 0.94, "-0.1": 1.08, "+0.1": 0.864, "+0.2": 0.598}, "percent_in_the_up_spin": 65, "conductivity_over_the_bulk's_if_all_states_had_one_lifetime": 1.48}}, "density_of_states_at_the_chemical_potential_per_eV_and_atom_of_the_conductor": 0.589, "the_bulk's_density_of_states": 0.206, "work_function_eV": 4.02, "excess_energy_eV_per_atom": 2.19, "excess_energy_per_nominal_surface_J_m2": 2.19, "moments_in_the_atoms'_spheres_muB": {"least": -0.01, "most": 0.81, "sum": 0.81}}, "PBEsol": {"lengths_scaled_by": 0.9918, "ballistic_conductance_along": {"[001]": {"in_quanta_of_2e2_over_h": 1.88, "per_area_of_the_cross_section_per_fOhm_m2": 1.08, "the_bulk's_per_fOhm_m2": 0.377, "over_the_bulk's": 2.86, "quanta_with_the_chemical_potential_shifted_by_eV": {"-0.2": 1.87, "-0.1": 1.54, "+0.1": 2.01, "+0.2": 2.79}, "percent_in_the_up_spin": 73, "conductivity_over_the_bulk's_if_all_states_had_one_lifetime": 1.77}}, "density_of_states_at_the_chemical_potential_per_eV_and_atom_of_the_conductor": 0.982, "the_bulk's_density_of_states": 0.217, "work_function_eV": 3.95, "excess_energy_eV_per_atom": 2.36, "excess_energy_per_nominal_surface_J_m2": 2.4, "moments_in_the_atoms'_spheres_muB": {"least": 0.0, "most": 0.7, "sum": 0.71}, "another_state_of_the_spins": {"from": "the relaxation's own state, so the values above are from larger starting moments", "the_cell's_energy_over_the_state_above_eV": 0.009, "moments_muB": {"least": 0.01, "most": 0.43, "sum": 0.45}, "check": "With k-points that span 150 Å, starting from larger moments lowered the cell by 9.64 meV at best, perhaps in another state. That is over 3 meV, so the lower state is taken.", "conductance_per_area_per_fOhm_m2": {"[001]": 1.18}}}, "RPBE": {"lengths_scaled_by": 1.0066, "ballistic_conductance_along": {"[001]": {"in_quanta_of_2e2_over_h": 1.45, "per_area_of_the_cross_section_per_fOhm_m2": 0.807, "the_bulk's_per_fOhm_m2": 0.381, "over_the_bulk's": 2.12, "quanta_with_the_chemical_potential_shifted_by_eV": {"-0.2": 1.76, "-0.1": 1.5, "+0.1": 1.83, "+0.2": 2.27}, "percent_in_the_up_spin": 65, "conductivity_over_the_bulk's_if_all_states_had_one_lifetime": 1.46}}, "density_of_states_at_the_chemical_potential_per_eV_and_atom_of_the_conductor": 0.823, "the_bulk's_density_of_states": 0.232, "work_function_eV": 3.85, "excess_energy_eV_per_atom": 1.954, "excess_energy_per_nominal_surface_J_m2": 1.93, "moments_in_the_atoms'_spheres_muB": {"least": -0.01, "most": 0.73, "sum": 0.73}, "another_state_of_the_spins": {"from": "the relaxation's own state, so the values above are from larger starting moments", "the_cell's_energy_over_the_state_above_eV": 0.027, "moments_muB": {"least": 0.01, "most": 0.45, "sum": 0.47}, "check": "With k-points that span 150 Å, starting from larger moments lowered the cell by 28.43 meV at best, perhaps in another state. That is over 3 meV, so the lower state is taken.", "conductance_per_area_per_fOhm_m2": {"[001]": 0.998}}}, "PBEsol+SOC": {"no_result": "It's magnetic in PBEsol, and we added spin–orbit coupling only where there are no moments."}}, "agreement_on_the_conductance_per_area": {"[001]": {"range_across_methods_as_percent_of_their_mean": 31, "it_is": "above the bulk's in every method"}}, "inside_the_wire": {"about": "In r²SCAN. The shares of the conductance along [001] weigh each state by its projections on the atoms' spheres, which favour d orbitals.", "a_bond_joins_atoms_of_the_ideal_cut_within_A": 3.27, "percent_of_the_bulk's_bonds_lost": 62, "mean_change_in_a_bond's_length_percent": -8.9, "widest_distance_across_between_nuclei_A": 2.7, "percent_of_atoms_that_lost_a_bond": 100, "percent_of_the_conductance_on_those": 100}, "structure_in_r²SCAN": {"repeat_A": [[3.664, 0.0, 0.0]], "currents'_directions": {"[001]": [1.0, 0.0, 0.0]}, "atoms_A": [["Zr", 0.916, 4.231, 4.809], ["Si", 2.748, 3.832, 6.563], ["Si", 0.916, 2.512, 6.944]], "their_moments_muB": [0.81, -0.01, 0.01]}, "notes_on_the_results": {"doubts": ["It has moments in r²SCAN, unlike the bulk in these runs. r²SCAN tends to overestimate a metal's moments, so they may be too large or spurious.", "In r²SCAN two starts ended in different states of the spins, and this is the lowest that we found.", "In PBEsol and RPBE two starts ended in different states of the spins. "]}, "run_times": ["r²SCAN relaxation of a bulk crystal, in VASP, 2 runs (6 atoms): 143 to 250 s each on 16 vCPUs (AMD EPYC, Intel Xeon).", "r²SCAN bands of a bulk crystal, in VASP (6 atoms): 4,991 s on 32 vCPUs (AMD EPYC).", "PBEsol relaxation of a bulk crystal, in VASP, 2 runs (6 atoms): 55 to 274 s each on 16 vCPUs (AMD EPYC, Intel Xeon).", "PBEsol bands of a bulk crystal, in VASP (6 atoms): 1,603 s on 32 vCPUs (Intel Xeon).", "RPBE relaxation of a bulk crystal, in VASP, 2 runs (6 atoms): 57 to 218 s each on 16 vCPUs (AMD EPYC, Intel Xeon).", "RPBE bands of a bulk crystal, in VASP (6 atoms): 1,637 s on 32 vCPUs (AMD EPYC).", "PBEsol bands with spin–orbit coupling of a bulk crystal, in VASP (6 atoms): 8,973 s on 32 vCPUs (Intel Xeon).", "PBEsol relaxation of a wire, in VASP, 2 runs (3 atoms): 33 to 38 s each on 16 vCPUs (AMD EPYC, Intel Xeon).", "r²SCAN relaxation of a wire, in VASP, 2 runs (3 atoms): 83 to 1,373 s each on 16 vCPUs (AMD EPYC).", "r²SCAN single point of a wire, in VASP, 3 runs (3 atoms): 119 to 350 s each on 16 vCPUs (AMD EPYC).", "r²SCAN relaxation of a wire, in VASP, which ended unfinished (3 atoms): 1,814 s on 16 vCPUs (AMD EPYC).", "r²SCAN bands of a wire, in VASP, 2 runs (3 atoms): 742 to 1,335 s each on 16 vCPUs (AMD EPYC).", "r²SCAN single point of a bulk crystal, in VASP (6 atoms): 411 s on 16 vCPUs (AMD EPYC).", "PBEsol bands of a wire, in VASP, 4 runs (3 atoms): 159 to 249 s each on 16 vCPUs (AMD EPYC, Intel Xeon).", "PBEsol single point of a wire, in VASP, 8 runs (3 atoms): 39 to 293 s each on 16 vCPUs (AMD EPYC, Intel Xeon).", "PBEsol single point of a bulk crystal, in VASP (6 atoms): 112 s on 16 vCPUs (AMD EPYC).", "RPBE bands of a wire, in VASP, 4 runs (3 atoms): 177 to 254 s each on 16 vCPUs (AMD EPYC, Intel Xeon).", "RPBE single point of a wire, in VASP, 8 runs (3 atoms): 39 to 148 s each on 16 vCPUs (AMD EPYC, Intel Xeon).", "RPBE single point of a bulk crystal, in VASP (6 atoms): 232 s on 16 vCPUs (AMD EPYC).", "r²SCAN relaxation and then bands of a wire, in VASP (3 atoms): 978 s on 16 vCPUs (AMD EPYC)."]}